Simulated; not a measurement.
{"material": "amorphous ScTaO₄ on 4H-SiC", "family": "amorphous insulators on GaN and silicon carbide", "design": {"channel": "4H-SiC", "host": "Sc", "guest": "Ta", "share": 0.5, "nitrogen": 0}, "what": "one cell of amorphous ScTaO₄", "formula": "Sc17Ta17O68", "method": "Quenched from the melt with the learned potential PET-MAD, which also gave the vibrations, and relaxed with its cell in r²SCAN (our DFT code). The gap with vibrations is from one snapshot, so its difference from the gap at rest is noisy. A gap is at Γ. It passes over one filled level for every 20 anions, and up to as many empty ones that are spread over fewer than ten atoms. The optical permittivity is from r²SCAN in VASP.", "check_against_measurements": {"summary": "Barriers for holes were compared with 18 photoemission values from three groups, mostly of simple oxides on GaN. A change of insulator within one group's values was 0.63 eV off, against 1.03 eV for predicting no change, but among the metal oxides alone it was hardly better than predicting no change. Barriers for electrons failed the same check (1.6 eV off, no better than no change), and oxynitrides, the interface's own dipole and the other properties are unchecked.", "properties": {"barrier for holes": {"bar": "missed, with an error in a change of 0.63 eV, where 0.5 was allowed and predicting no change gives 1.03", "least_change_taken_as_resolved": "0.65 eV"}}, "failed": {"barrier for electrons": "an error in a change of 1.63 eV, against a bar of 0.50 and 1.60 for predicting no change"}}, "known_limit": "Against 12 measured cases on GaN and SiC, ten of this method's conduction edges were within about 0.8 eV, as often high as low. MgO's was about 3 eV too low, and that of an oxide of Al and Ti 1.5 eV too high. So a change in the barrier for electrons between insulators was no better than predicting none.", "caveats": ["By our own rule, a cell is partly crystallised if its cations' strongest Bragg peak is over half a perfect crystal's. Glassy ones have 0.15 to 0.4 of it, and some lie between.", "The hybrid's gaps of these glasses can miss those of real films by about 2 eV either way. Silica's is 9.9 eV against a measured 8.9 (Afanas'ev and Stesmans, 2000), and MgO's barriers on GaN are 2.3 eV for holes and 0.1 for electrons, against a measured 1.2 and 2.8 (Supardan and colleagues, 2019)."], "quench_ps": 15.0, "partly_crystallised": false, "density_g_cm3": 5.784, "optical_permittivity_zz": 4.017, "gap_ev": {"r2scan": 3.942, "hse06": 5.018, "dielectric_dependent_pbe0": 5.778, "dielectric_dependent_pbe0_with_vibrations": 5.539}, "cations": {"Sc": {"anions_around": 5.824, "median_bond_angstrom": 2.109}, "Ta": {"anions_around": 5.882, "median_bond_angstrom": 1.977}}, "largest_force_left_ev_angstrom": 0.028, "structure_from_learned_potential": {"lattice_angstrom": [[11.237, 0.0, 0.0], [0.0, 11.237, 0.0], [0.0, 0.0, 11.237]], "sites_fractional": [["O", 0.0518, 0.3408, 0.6569], ["O", 0.1501, 0.8208, 0.9005], ["O", 0.1046, 0.3876, 0.287], ["O", 0.5081, 0.8676, 0.3826], ["Ta", 0.134, 0.1677, 0.9467], ["Ta", 0.7427, 0.7434, 0.1851], ["O", 0.7865, 0.3096, 0.6738], ["Ta", 0.6614, 0.0474, 0.0218], ["O", 0.5604, 0.7081, 0.8153], ["O", 0.0399, 0.7137, 0.5088], ["Sc", 0.2487, 0.886, 0.0377], ["O", 0.253, 0.2828, 0.8834], ["Ta", 0.9466, 0.0627, 0.431], ["O", 0.8644, 0.1003, 0.5805], ["O", 0.1734, 0.8758, 0.3917], ["Sc", 0.387, 0.3041, 0.6553], ["Sc", 0.0498, 0.7941, 0.2928], ["Ta", 0.2335, 0.0849, 0.6132], ["O", 0.6482, 0.4854, 0.7084], ["Sc", 0.5649, 0.6979, 0.3984], ["O", 0.6768, 0.6728, 0.0224], ["Ta", 0.6655, 0.503, 0.0788], ["O", 0.334, 0.9972, 0.5057], ["Sc", 0.5168, 0.4141, 0.3745], ["O", 0.0899, 0.0608, 0.5121], ["O", 0.5078, 0.6609, 0.5756], ["O", 0.442, 0.4166, 0.5303], ["O", 0.7335, 0.7493, 0.3539], ["O", 0.7045, 0.4118, 0.9457], ["O", 0.4134, 0.2408, 0.0569], ["O", 0.9812, 0.2362, 0.4087], ["O", 0.8955, 0.8116, 0.1725], ["O", 0.1278, 0.6361, 0.2723], ["Sc", 0.076, 0.3675, 0.4829], ["O", 0.6611, 0.8863, 0.1101], ["O", 0.1215, 0.218, 0.0997], ["O", 0.4962, 0.5247, 0.0481], ["O", 0.4974, 0.9875, 0.9702], ["O", 0.4037, 0.5647, 0.3249], ["O", 0.6305, 0.1763, 0.8982], ["Ta", 0.4227, 0.1973, 0.2211], ["Ta", 0.7048, 0.2347, 0.2787], ["Sc", 0.6991, 0.1705, 0.5525], ["Sc", 0.3619, 0.4094, 0.9862], ["O", 0.7985, 0.6126, 0.6089], ["O", 0.8769, 0.0631, 0.8035], ["O", 0.0238, 0.2905, 0.8755], ["Ta", 0.3516, 0.9041, 0.3622], ["O", 0.7865, 0.5743, 0.1778], ["Sc", 0.418, 0.1342, 0.899], ["Ta", 0.6331, 0.6592, 0.6803], ["O", 0.9148, 0.4538, 0.4849], ["O", 0.6989, 0.9175, 0.8819], ["O", 0.3895, 0.7477, 0.0078], ["O", 0.5686, 0.255, 0.6594], ["O", 0.834, 0.2861, 0.1945], ["O", 0.6186, 0.3923, 0.2087], ["O", 0.6037, 0.1411, 0.1601], ["Ta", 0.1365, 0.4096, 0.7935], ["Sc", 0.003, 0.2504, 0.231], ["O", 0.2076, 0.4994, 0.4616], ["O", 0.9238, 0.8938, 0.4163], ["O", 0.3253, 0.742, 0.4657], ["Sc", 0.9624, 0.972, 0.1121], ["O", 0.3516, 0.0492, 0.2558], ["O", 0.4733, 0.3556, 0.8394], ["O", 0.3599, 0.1266, 0.7249], ["O", 0.2888, 0.5289, 0.1292], ["Sc", 0.1901, 0.6629, 0.8354], ["Ta", 0.1826, 0.7869, 0.5477], ["O", 0.1113, 0.1091, 0.7506], ["O", 0.9176, 0.8628, 0.6925], ["O", 0.6507, 0.0378, 0.6557], ["O", 0.0573, 0.5536, 0.7918], ["O", 0.2427, 0.5103, 0.907], ["O", 0.2451, 0.6785, 0.6683], ["Ta", 0.7667, 0.4528, 0.5467], ["O", 0.1748, 0.9082, 0.6645], ["O", 0.7619, 0.1083, 0.374], ["Sc", 0.0469, 0.9419, 0.7958], ["O", 0.2705, 0.4379, 0.6888], ["Ta", 0.2209, 0.504, 0.292], ["O", 0.5625, 0.6811, 0.2142], ["O", 0.2463, 0.2367, 0.5487], ["O", 0.6495, 0.5319, 0.4435], ["O", 0.1174, 0.8824, 0.1509], ["O", 0.3349, 0.7953, 0.2181], ["Ta", 0.7674, 0.9555, 0.7344], ["Sc", 0.3435, 0.5634, 0.5603], ["Ta", 0.4064, 0.6536, 0.1519], ["Sc", 0.9443, 0.2087, 0.7203], ["O", 0.9824, 0.0693, 0.2578], ["Sc", 0.5648, 0.8065, 0.9611], ["O", 0.0388, 0.0257, 0.9602], ["O", 0.7066, 0.8101, 0.6366], ["O", 0.3457, 0.3325, 0.2742], ["O", 0.7067, 0.3213, 0.4364], ["O", 0.5302, 0.2228, 0.3522], ["Sc", 0.8694, 0.7693, 0.5405], ["O", 0.818, 0.0662, 0.0566], ["Ta", 0.6331, 0.3271, 0.7987], ["O", 0.2687, 0.0543, 0.9627]]}, "structure_after_r2scan": {"lattice_angstrom": [[11.405, -0.089, -0.302], [-0.089, 11.067, 0.131], [-0.302, 0.131, 11.221]], "sites_fractional": [["O", 0.0434, 0.3148, 0.6691], ["O", 0.1539, 0.8034, 0.8918], ["O", 0.1242, 0.3727, 0.2005], ["O", 0.4979, 0.8829, 0.3957], ["Ta", 0.1251, 0.1406, 0.9463], ["Ta", 0.7504, 0.7532, 0.1898], ["O", 0.7865, 0.3507, 0.7148], ["Ta", 0.6779, 0.0608, 0.0255], ["O", 0.6268, 0.7681, 0.7877], ["O", 0.0298, 0.7314, 0.4661], ["Sc", 0.2507, 0.8665, 0.0309], ["O", 0.242, 0.2794, 0.9088], ["Ta", 0.9286, 0.0896, 0.4459], ["O", 0.8444, 0.1842, 0.5663], ["O", 0.1627, 0.8844, 0.3651], ["Sc", 0.3877, 0.297, 0.6522], ["Sc", 0.0599, 0.7681, 0.2679], ["Ta", 0.2216, 0.0688, 0.6262], ["O", 0.602, 0.5023, 0.7549], ["Sc", 0.5935, 0.7343, 0.4226], ["O", 0.6777, 0.6844, 0.0285], ["Ta", 0.6722, 0.511, 0.0849], ["O", 0.2992, 0.9578, 0.5236], ["Sc", 0.5293, 0.4281, 0.3915], ["O", 0.0703, 0.0818, 0.5405], ["O", 0.4917, 0.6686, 0.578], ["O", 0.4359, 0.4201, 0.5305], ["O", 0.7586, 0.758, 0.3599], ["O", 0.7048, 0.418, 0.9589], ["O", 0.4155, 0.2444, 0.0664], ["O", 0.0054, 0.259, 0.3974], ["O", 0.9017, 0.8203, 0.1781], ["O", 0.1383, 0.62, 0.2405], ["Sc", 0.1113, 0.3447, 0.5122], ["O", 0.6684, 0.8958, 0.1148], ["O", 0.0906, 0.1483, 0.1067], ["O", 0.5062, 0.5333, 0.0492], ["O", 0.5102, 0.0031, 0.968], ["O", 0.4059, 0.5649, 0.3209], ["O", 0.6622, 0.1894, 0.9022], ["Ta", 0.4339, 0.1999, 0.2305], ["Ta", 0.7091, 0.2576, 0.2743], ["Sc", 0.6672, 0.1642, 0.5293], ["Sc", 0.3717, 0.413, 0.9798], ["O", 0.7981, 0.5982, 0.6448], ["O", 0.8724, 0.0336, 0.7572], ["O", 0.0214, 0.2732, 0.8849], ["Ta", 0.3416, 0.8985, 0.3531], ["O", 0.7949, 0.5829, 0.186], ["Sc", 0.4071, 0.1376, 0.9104], ["Ta", 0.6315, 0.6467, 0.6697], ["O", 0.9332, 0.4647, 0.5035], ["O", 0.7119, 0.9444, 0.8942], ["O", 0.4131, 0.7565, 0.0111], ["O", 0.5775, 0.2603, 0.6568], ["O", 0.8355, 0.3091, 0.1951], ["O", 0.6148, 0.4048, 0.2183], ["O", 0.6108, 0.1573, 0.1616], ["Ta", 0.1377, 0.3903, 0.7991], ["Sc", 0.0013, 0.2474, 0.2235], ["O", 0.208, 0.4748, 0.4315], ["O", 0.885, 0.9349, 0.494], ["O", 0.3078, 0.7384, 0.4436], ["Sc", 0.9809, 0.9869, 0.1219], ["O", 0.3515, 0.0567, 0.2666], ["O", 0.4656, 0.3254, 0.8416], ["O", 0.3534, 0.1199, 0.7331], ["O", 0.3068, 0.5306, 0.1132], ["Sc", 0.1819, 0.6542, 0.8077], ["Ta", 0.1735, 0.7991, 0.5264], ["O", 0.1203, 0.0893, 0.7682], ["O", 0.8884, 0.8151, 0.7142], ["O", 0.658, 0.0208, 0.6358], ["O", 0.054, 0.5319, 0.7989], ["O", 0.2665, 0.5111, 0.8743], ["O", 0.2241, 0.666, 0.6347], ["Ta", 0.7927, 0.4478, 0.5598], ["O", 0.1434, 0.8906, 0.6619], ["O", 0.7571, 0.1225, 0.3701], ["Sc", 0.0245, 0.921, 0.7896], ["O", 0.246, 0.4077, 0.6711], ["Ta", 0.2277, 0.4828, 0.2626], ["O", 0.5763, 0.6889, 0.2339], ["O", 0.2547, 0.2159, 0.5424], ["O", 0.6515, 0.5519, 0.4867], ["O", 0.1205, 0.8729, 0.1359], ["O", 0.3416, 0.7986, 0.2116], ["Ta", 0.7471, 0.9152, 0.73], ["Sc", 0.3365, 0.5715, 0.5298], ["Ta", 0.4252, 0.6542, 0.1569], ["Sc", 0.9156, 0.2101, 0.7338], ["O", 0.9672, 0.0645, 0.2839], ["Sc", 0.5762, 0.8232, 0.9546], ["O", 0.0191, 0.0029, 0.947], ["O", 0.6941, 0.7946, 0.5776], ["O", 0.3572, 0.3331, 0.2788], ["O", 0.7098, 0.345, 0.4356], ["O", 0.5426, 0.2214, 0.3687], ["Sc", 0.8646, 0.7614, 0.5329], ["O", 0.8306, 0.0831, 0.0733], ["Ta", 0.6332, 0.333, 0.8049], ["O", 0.2678, 0.0426, 0.9731]]}, "run_times": ["r²SCAN and HSE06 on the channel's crystal in our DFT code (8 atoms): 8 s on 16 vCPUs (Intel Xeon).", "melt, quench and vibrations of the glass with PET-MAD, 6 runs (102 atoms): 1,487 to 1,581 s each on 4 vCPUs (AMD EPYC).", "r²SCAN relaxation of the glass in our DFT code, 6 runs (102 atoms): 207 to 460 s each on 16 vCPUs (AMD EPYC).", "levels of the glass in our DFT code, once with HSE06 and twice with dielectric-dependent PBE0, 6 runs (102 atoms): 228 to 411 s each on 16 vCPUs (AMD EPYC).", "melt and quench of the insulator on the channel with PET-MAD, 10 runs (276 atoms): 1,084 to 2,004 s each on 16 vCPUs (AMD EPYC).", "r²SCAN relaxation of the stack in our DFT code, 10 runs (372 atoms): 209 to 361 s each on 16 vCPUs (AMD EPYC)."]}